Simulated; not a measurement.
{"subject": "A step of wet etching: the Zr–O bond of ZrF₃–OZr(OH)₃, attacked in water by OH⁻, with 3 further water molecules", "context": "The cluster is a free molecule that stands for one site of ZrO₂, with no lattice to hold it. A metal starts with at most four neighbours here, fewer than it has in many solids, and so may react far more easily than its film. Its levels include its uptake of water, which is taken to be fast, so they aren't like for like with a nonmetal's. It can take up only the case's own few waters, which it shares with any second metal, so it may still have too few. The etchant is met in TMAH, KOH and ammonia baths. Clusters and etchants are crossed systematically, so this needn't be a workable etch, and one step's rate isn't a film's etch rate.", "cluster_smiles": "[OH][Zr]([OH])([OH])[O:2][Zr:1]([F])([F])[F]", "etchant_smiles": "[OH-:3]", "numbered_atoms": "1 is the centre, 2 leaves it, and 3 or an atom like it attacks. Protons on N, O, S and halogens are free to move, so the names are of the starting forms.", "total_charge": -1, "method": {"search": "A learned potential (OrbMol-v2), with a correction for the solvent that we fitted to DFT, searched at random for the complexes, intermediates and saddles, with protons passing directly or by way of the other molecules. It kept only paths on which the named etchant breaks the named bond, though a water may bind the centre too, and which leave the cluster's other bonds whole. So an attack by another of the molecules, on another bond or on a capping group may be faster. It also left out structures with a further bridge to a metal, which can be much lower. Most of that search ran on a quicker network that we taught to copy the potential, which then refined the lowest. A second search tried more of the waters on each metal, and other ways of sharing them and their protons, at the minima and saddles of the likelier paths, and a third did so again at those that then seemed to decide the barrier. DFT converged those that seemed clearly lower, and ωB97M-V chose among them. B3LYP-D4 binds each of a metal's ligands about 10 kJ/mol more weakly than ωB97M-V. That, and its liking for H₃O⁺, were then allowed for in choosing those forms, the paths and the side wells. All structures are closed shells, so no path by way of radicals, or of the solid's own electrons and holes, was searched.", "structures_and_vibrations": "B3LYP-D4 in PySCF, in a C-PCM continuum of water with SMD's radii (but at least 2 Å for metals), then converged the lowest candidates, followed each saddle downhill to both its ends by relaxations in short steps, and gave the vibrations, by differences of its forces. Its basis is def2-SVP on H to F, and def2-TZVP on heavier atoms without the main groups' f functions, with diffuse functions on N, chalcogens and halogens. Every structure, vibration and energy here is from DFT or beyond. ", "energies": "Final energies are single points by PySCF, in the def2-TZVPD basis with density fitting, in SMD's continuum of water at 25 °C, with SMD18's radii for Br and I and at least 2 Å for each metal. Elements past Kr have def2's scalar-relativistic core potentials, and there is no other relativity, no spin–orbit coupling and no counterpoise correction. The second continuum is C-PCM, with 1.2 times the van der Waals radii (1.32 Å for H, and at least 2.4 Å for metals) and no surface tensions. The values in a vacuum are on the same structures. There most ions with two or more negative charges don't bind their last electrons, which only the basis holds in. CCSD(T) is a composite estimate of its basis limit in a vacuum, with ωB97M-V's solvation energy added: Hartree–Fock in quadruple zeta, MP2's correlation extrapolated from triple and quadruple zeta (both by PySCF), and Psi4's DLPNO-CCSD(T) less its local MP2 in triple zeta, with its normal cut-offs, but for a tight one on pairs and looser ones on triples. The bases are jun-cc-pV(n+d)Z for H, B to F and Al to Cl, cc-pwCVnZ for the d block, and aug-cc-pwCVnZ less its highest diffuse shell for the heavier p block, with core potentials from Cu on. The d block's outer cores and the heavier p block's d shells are correlated, and other cores are frozen. On 14 small reactions of ours, the local approximation was 0.014 eV (0.6% of their mean size) from canonical CCSD(T) on average, and at most 0.04 eV (3%), and bound every complex a little too weakly.", "charges_and_bond_orders": "Charges, Wiberg's bond orders (both in intrinsic atomic orbitals) and frontier levels are ωB97M-V's in SMD. Atoms are numbered by their lines in that point's own structure, and angles are in degrees.", "free_energies": "A free energy adds to each method's energy the zero-point and thermal terms of a rigid rotor and harmonic oscillator, with Grimme's free-rotor entropy for soft modes, at 1 mol/L. Each state is the lowest arrangement that was found for it, with no symmetry number or entropy of conformers, so values are for one bond. Changes of conformer and of hydrogen bonds, the moves of protons away from an intermediate's centre or within the reactants' and products' complexes, and a metal's uptake of water are all taken to be fast.", "barriers_and_rates": "The barrier is the largest rise in free energy along the path, from the separate reactants, their complex, or any intermediate that is reached before that rise's top. B3LYP-D4, with estimated thermal terms, judges which minima off the path are so reached. But where such a minimum seemed deep enough to raise the barrier, and its way in lay within about 30 kJ/mol of that top, ωB97M-V at 25 °C settles it for all methods. Every method's barrier is along the path that is lowest by ωB97M-V, which needn't be its own lowest. Rates are Eyring's, with no tunnelling or recrossing. The continuum is that of pure water at 25 °C at every temperature, which is a rough stand-in for a hot or concentrated bath, and its own entropy is counted in the energy. Bringing molecules together costs a gas's entropy here, so a barrier from the separate reactants probably grows too fast with temperature, by roughly 15 kJ/mol in 100 K, and these rates give no reliable activation energy."}, "known_errors": "These calculations missed their check against measurements, in every method. On 31 measured rates of molecules in water, ωB97M-V's barriers are 13 kJ/mol (17%) off on average, which is over a hundredfold in rate. It orders 49 of 53 clearly different pairs of molecules' rates rightly, but its differences are about as far off as the measured ones are large. Against 19 etch rates of Si, Ge and their compounds, each taken as one site's barrier, it's 27 kJ/mol (30%) off, and orders only 16 of 21 clear pairs rightly, so it doesn't predict selectivities. Its 22 activation energies are 30 kJ/mol (51%) too low on average. No molecule tested an oxidation, fluoride's attack on Si, or any bond of Si or Ge but Si–O, and nothing tested HfO₂, ZrO₂, a low-k film or any III–V compound but AlN. For metals, ωB97M-V's barriers are 15 kJ/mol (29%) too low on average for eight exchanges on dissolved Al and Ga. Against nine etch rates of metals' oxides they are 44 (54%) too low, and order only 8 of 14 clear pairs rightly. Water's own path also runs in such a bath, so a barrier above water's doesn't mean that this etchant slows the step. In our own tests, three new searches in place of the one, with an earlier and less thorough way of following them up, moved 102 barriers by 4 kJ/mol (6%) on average, 13 of them by over 10, and by at most 26. Converging and vibrating the structures again in a triple-zeta basis on every atom moved 21 smaller cases' barriers by 1.2 kJ/mol (1.4%) on average, and by at most 4. The forces leave out the grid's response. Adding it, on a finer grid, moved 34 structures' free energies by 0.3 kJ/mol on average (0.4% of a typical barrier), and by at most 3.", "separate_reactants": {"about": "The zero of every level is the cluster alone at 1 mol/L, and the etchant together with its waters at 1 mol/L, each in the continuum. Its metal has taken up no more water there, so the other levels include any that it then binds.", "cluster": {"centre": "Zr6", "centre's_charge": 2.01, "centre's_neighbours": [{"atoms": "Zr6–O5", "group": "O(Zr), which leaves", "length_ang": 1.915, "bond_order": 1.05, "charge": -0.82, "hydrogen_bonds_accepted": 0}, {"atoms": "Zr6–F7", "group": "F", "length_ang": 1.956, "bond_order": 0.74, "charge": -0.56, "hydrogen_bonds_accepted": 0, "angle_from_the_leaving_atom": 107}, {"atoms": "Zr6–F8", "group": "F", "length_ang": 1.956, "bond_order": 0.73, "charge": -0.56, "hydrogen_bonds_accepted": 0, "angle_from_the_leaving_atom": 108}, {"atoms": "Zr6–F9", "group": "F", "length_ang": 1.955, "bond_order": 0.73, "charge": -0.56, "hydrogen_bonds_accepted": 0, "angle_from_the_leaving_atom": 108}], "highest_filled_eV": -11.29, "lowest_empty_eV": 0.469, "imaginary_modes_counted_as_real_per_cm": ["26i"]}, "etchant_with_its_waters": {"molecules": "OH⁻ + 3 H₂O", "highest_filled_eV": -9.85}}, "mechanism": "hydrolysis, in which the metal's uptake of water isn't counted as a step of its own", "lowest_path_found": [{"point": "the reactants' complex", "molecules": "Zr₂H₁₀O₈F₃⁻", "free_energy_at_25_C_kJ_per_mol": {"ωB97M-V": -166.7, "PBE0-D3(BJ)": -131.7, "r²SCAN-D4": -155.0, "LC-ωPBE-D3(BJ)": -155.5, "ωB97M-V in C-PCM": -234.7}, "energy_without_thermal_terms_by_ωB97M-V_kJ_per_mol": -243.3, "centre": "Zr6", "centre's_charge": 1.82, "centre's_neighbours": [{"atoms": "Zr6–O5", "group": "OH(Zr), which leaves", "length_ang": 2.187, "bond_order": 0.45, "charge": -0.84, "hydrogen_bonds_accepted": 0}, {"atoms": "Zr6–F7", "group": "F", "length_ang": 2.034, "bond_order": 0.6, "charge": -0.63, "hydrogen_bonds_accepted": 0, "angle_from_the_leaving_atom": 93}, {"atoms": "Zr6–F8", "group": "F", "length_ang": 2.014, "bond_order": 0.64, "charge": -0.61, "hydrogen_bonds_accepted": 0, "angle_from_the_leaving_atom": 174}, {"atoms": "Zr6–F9", "group": "F", "length_ang": 2.032, "bond_order": 0.6, "charge": -0.63, "hydrogen_bonds_accepted": 0, "angle_from_the_leaving_atom": 84}, {"atoms": "Zr6–O11", "group": "OH", "length_ang": 2.107, "bond_order": 0.59, "charge": -0.88, "hydrogen_bonds_accepted": 1, "angle_from_the_leaving_atom": 88}, {"atoms": "Zr6–O12", "group": "OH", "length_ang": 2.089, "bond_order": 0.62, "charge": -0.87, "hydrogen_bonds_accepted": 1, "angle_from_the_leaving_atom": 86}], "imaginary_modes_counted_as_real_per_cm": ["24i"]}, {"point": "saddle 1", "what": "Between the two ends of its descents, Zr6–O5 breaks.", "unstable_mode_per_cm": "70i", "that_mode_mostly_changes": ["O5–Zr6"], "free_energy_at_25_C_kJ_per_mol": {"ωB97M-V": -105.1, "PBE0-D3(BJ)": -75.2, "r²SCAN-D4": -97.1, "LC-ωPBE-D3(BJ)": -91.0, "ωB97M-V in C-PCM": -156.0}, "energy_without_thermal_terms_by_ωB97M-V_kJ_per_mol": -187.3, "centre": "Zr6", "centre's_charge": 1.88, "centre's_neighbours": [{"atoms": "Zr6–O5", "group": "OH(Zr), which leaves", "length_ang": 3.318, "bond_order": 0.04, "charge": -0.89, "hydrogen_bonds_accepted": 0}, {"atoms": "Zr6–F7", "group": "F", "length_ang": 2.005, "bond_order": 0.64, "charge": -0.61, "hydrogen_bonds_accepted": 0, "angle_from_the_leaving_atom": 84}, {"atoms": "Zr6–F8", "group": "F", "length_ang": 2.052, "bond_order": 0.54, "charge": -0.59, "hydrogen_bonds_accepted": 1, "angle_from_the_leaving_atom": 78}, {"atoms": "Zr6–F9", "group": "F", "length_ang": 2.009, "bond_order": 0.62, "charge": -0.6, "hydrogen_bonds_accepted": 1, "angle_from_the_leaving_atom": 59}, {"atoms": "Zr6–O11", "group": "OH", "length_ang": 2.047, "bond_order": 0.7, "charge": -0.86, "hydrogen_bonds_accepted": 1, "angle_from_the_leaving_atom": 76}, {"atoms": "Zr6–O12", "group": "OH", "length_ang": 1.975, "bond_order": 0.92, "charge": -0.84, "hydrogen_bonds_accepted": 0, "angle_from_the_leaving_atom": 169}]}, {"point": "the products' complex", "molecules": "ZrH₄O₃F₃⁻ + ZrH₆O₅", "free_energy_at_25_C_kJ_per_mol": {"ωB97M-V": -124.4, "PBE0-D3(BJ)": -98.3, "r²SCAN-D4": -117.2, "LC-ωPBE-D3(BJ)": -113.3, "ωB97M-V in C-PCM": -179.9}, "energy_without_thermal_terms_by_ωB97M-V_kJ_per_mol": -199.0, "centre": "Zr6", "centre's_charge": 1.8, "centre's_neighbours": [{"atoms": "Zr6–O5", "group": "OH(Zr), which leaves", "length_ang": 4.319, "bond_order": 0, "charge": -0.87, "hydrogen_bonds_accepted": 1}, {"atoms": "Zr6–F7", "group": "F", "length_ang": 2.026, "bond_order": 0.6, "charge": -0.62, "hydrogen_bonds_accepted": 0}, {"atoms": "Zr6–F8", "group": "F", "length_ang": 2.014, "bond_order": 0.63, "charge": -0.61, "hydrogen_bonds_accepted": 0}, {"atoms": "Zr6–F9", "group": "F", "length_ang": 2.046, "bond_order": 0.56, "charge": -0.6, "hydrogen_bonds_accepted": 1}, {"atoms": "Zr6–O10", "group": "OH₂", "length_ang": 2.303, "bond_order": 0.32, "charge": -0.73, "hydrogen_bonds_accepted": 0}, {"atoms": "Zr6–O11", "group": "OH", "length_ang": 2.014, "bond_order": 0.82, "charge": -0.88, "hydrogen_bonds_accepted": 0}, {"atoms": "Zr6–O12", "group": "OH", "length_ang": 2.09, "bond_order": 0.61, "charge": -0.87, "hydrogen_bonds_accepted": 1}]}], "barrier": {"at_25_C_kJ_per_mol": {"ωB97M-V": 61.7, "PBE0-D3(BJ)": 56.5, "r²SCAN-D4": 57.8, "LC-ωPBE-D3(BJ)": 64.5, "ωB97M-V in C-PCM": 78.7}, "range_over_the_methods_kJ_per_mol": 22.2, "that_range_as_percent_of_ωB97M-V's_barrier": 36, "by_ωB97M-V_it_runs": "from the reactants' complex to saddle 1", "its_parts_by_ωB97M-V_kJ_per_mol": {"energy_in_a_vacuum": 57.5, "the_continuum": -1.5, "zero_point_energy": 2.8, "thermal_enthalpy": -2.3, "minus_T_times_entropy": 5.3}, "the_same_rise_by_the_structures'_B3LYP-D4_kJ_per_mol": 64.7}, "rates": [{"celsius": 25, "barrier_by_ωB97M-V_kJ_per_mol": 61.7, "log10_of_the_rate_per_second_with_1_mol_per_L_of_etchant": {"ωB97M-V": 2.0, "PBE0-D3(BJ)": 2.9, "r²SCAN-D4": 2.7, "LC-ωPBE-D3(BJ)": 1.5, "ωB97M-V in C-PCM": -1.0}}, {"celsius": 80, "barrier_by_ωB97M-V_kJ_per_mol": 62.5, "log10_of_the_rate_per_second_with_1_mol_per_L_of_etchant": {"ωB97M-V": 3.6, "PBE0-D3(BJ)": 4.4, "r²SCAN-D4": 4.2, "LC-ωPBE-D3(BJ)": 3.2, "ωB97M-V in C-PCM": 1.1}}], "net_reaction": {"about": "That bond's reaction with the neutral reagent, between separate molecules in the continuum with no explicit water, each at 1 mol/L but for water, which is pure. Against eight measured equilibria, ωB97M-V's net reactions are 28 kJ/mol (109%) too favourable for the four in which HF replaces a borate's OH, and 6 (47%) off on average for the rest.", "smiles": "O + [OH][Zr]([OH])([OH])[O][Zr]([F])([F])[F] >> [OH][Zr]([F])([F])[F] + [OH][Zr]([OH])([OH])[OH]", "free_energy_at_25_C_kJ_per_mol": {"ωB97M-V": 9.3, "PBE0-D3(BJ)": 12.0, "r²SCAN-D4": 10.7, "LC-ωPBE-D3(BJ)": 10.4, "CCSD(T)": 17.0, "ωB97M-V in C-PCM": 10.7}, "energy_without_thermal_terms_by_ωB97M-V_kJ_per_mol": 39.8}, "starts_in_the_search": 12112, "series": ["MF₃–OM(OH)₃, in which what changes is the element M", "ZrF₃–OZr(OH)₃ with each etchant"], "structures_ang": {"the separate cluster": ["O -1.064 2.371 -0.874", "Zr -0.088 0.650 -0.925", "O -1.231 -0.788 -1.661", "O 1.589 0.821 -1.964", "O 0.393 0.141 0.952", "Zr 0.388 -1.192 2.327", "F 1.721 -0.667 3.659", "F -1.405 -1.240 3.106", "F 0.851 -2.907 1.510", "H -1.954 2.585 -1.188", "H -1.088 -1.344 -2.441", "H 1.889 1.569 -2.501"], "the reactants' complex": ["O -2.033 1.999 -1.565", "Zr -1.705 0.546 -0.225", "O -3.201 -0.705 -0.762", "O -2.524 1.503 1.337", "O 0.308 1.165 0.356", "Zr 2.331 0.358 0.552", "F 3.158 1.891 -0.498", "F 4.154 -0.407 0.936", "F 2.407 1.513 2.222", "O -1.108 -1.199 1.143", "O 2.069 -0.595 -1.309", "O 1.430 -1.285 1.474", "O -0.450 -0.608 -1.740", "H -1.840 2.079 -2.508", "H -3.276 -1.659 -0.630", "H -2.540 1.308 2.283", "H -1.460 -2.075 0.924", "H -0.103 -1.311 1.301", "H 2.501 -0.217 -2.089", "H 1.827 -2.163 1.550", "H -0.747 -1.502 -1.966", "H 0.568 -0.648 -1.610", "H 0.232 2.012 0.824"], "saddle 1": ["O 1.647 0.405 0.492", "Zr 0.701 -1.679 0.878", "O 1.345 -1.470 2.788", "O 0.125 -1.458 -1.388", "O -1.079 -0.699 1.038", "Zr -1.731 2.067 -0.676", "F -2.648 2.655 1.008", "F -0.593 0.997 -2.007", "F -2.984 0.497 -0.736", "O -0.150 -3.516 1.079", "O 0.063 2.469 0.224", "O -2.341 3.494 -1.898", "O 2.423 -2.389 0.031", "H 2.342 0.468 -0.180", "H 1.900 -0.743 3.103", "H 0.788 -1.749 -2.033", "H 0.348 -4.330 0.920", "H -2.015 4.404 -1.950", "H 0.070 2.969 1.054", "H -0.149 -0.548 -1.667", "H 2.715 -2.431 -0.889", "H 1.056 1.215 0.380", "H -1.831 -0.630 0.431"], "the products' complex": ["O 3.683 1.206 0.029", "Zr 1.934 0.821 -0.847", "O 2.464 1.481 -2.689", "O 1.915 -1.156 -0.620", "O 0.761 1.894 0.463", "Zr -2.075 -1.301 1.099", "F -1.563 -2.201 2.840", "F -3.554 -0.307 2.038", "F -0.489 -2.159 0.132", "O -0.557 0.197 1.970", "O -3.333 -2.707 0.397", "O -2.134 0.118 -0.435", "O -0.107 0.695 -1.878", "H 4.297 1.943 0.144", "H 3.391 1.663 -2.899", "H 1.076 -1.595 -0.358", "H -0.057 0.868 1.404", "H -2.660 0.924 -0.333", "H -3.128 -3.474 -0.155", "H 1.180 2.562 1.025", "H -0.160 0.164 -2.686", "H -0.931 0.458 -1.310", "H 0.047 -0.093 2.670"]}, "run_times": ["search by a learned potential (OrbMol-v2) plus a model of solvation, 6 runs (11 to 23 atoms): 78 to 1,264 s each on 16 vCPUs (AMD EPYC, Intel Xeon).", "convergence of saddles, with the descents to their ends, by B3LYP-D4 in C-PCM water, in PySCF, 2 runs (23 atoms): 1,066 to 1,509 s each on 8 vCPUs (AMD EPYC).", "relaxation of the lowest candidates by B3LYP-D4 in C-PCM water, in PySCF, 4 runs (12 to 23 atoms): 347 to 919 s each on 8 vCPUs (AMD EPYC, Intel Xeon).", "vibrations by B3LYP-D4 in C-PCM water, in PySCF, 4 runs (12 to 23 atoms): 248 to 1,392 s each on 16 vCPUs (AMD EPYC, Intel Xeon).", "def2-TZVPD single points in PySCF, in four functionals in SMD water, and in ωB97M-V also in C-PCM and a vacuum, 5 runs (23 atoms): 597 to 941 s each on 8 vCPUs (AMD EPYC, Intel Xeon).", "relaxation of the lowest candidates by B3LYP-D4 in C-PCM water, in PySCF, 4 runs (3 to 11 atoms): 17 to 136 s each on 4 vCPUs (AMD EPYC).", "vibrations by B3LYP-D4 in C-PCM water, in PySCF, 4 runs (3 to 11 atoms): 7 to 128 s each on 4 vCPUs (AMD EPYC).", "search by a learned potential (OrbMol-v2) plus a model of solvation, 3 runs (3 to 9 atoms): 10 to 228 s each on 4 vCPUs (AMD EPYC).", "def2-TZVPD single points in PySCF, in four functionals in SMD water, and in ωB97M-V also in C-PCM and a vacuum, 5 runs (3 to 12 atoms): 18 to 476 s each on 4 vCPUs (AMD EPYC)."]}